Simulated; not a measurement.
{"material": "amorphous B₀.₅Si₀.₅O₀.₇N₀.₇ on 4H-SiC", "family": "amorphous insulators on GaN and silicon carbide", "design": {"channel": "4H-SiC", "host": "B", "guest": "Si", "share": 0.5, "nitrogen": 0.5}, "what": "one cell of amorphous B₀.₅Si₀.₅O₀.₇N₀.₇", "formula": "B28N40O38Si28", "method": "Quenched from the melt with the learned potential PET-MAD, which also gave the vibrations, and relaxed with its cell in r²SCAN (our DFT code). The gap with vibrations is from one snapshot, so its difference from the gap at rest is noisy. A gap is at Γ. It passes over one filled level for every 20 anions, and up to as many empty ones that are spread over fewer than ten atoms. The optical permittivity is from r²SCAN in VASP.", "check_against_measurements": {"summary": "Barriers for holes were compared with 18 photoemission values from three groups, mostly of simple oxides on GaN. A change of insulator within one group's values was 0.63 eV off, against 1.03 eV for predicting no change, but among the metal oxides alone it was hardly better than predicting no change. Barriers for electrons failed the same check (1.6 eV off, no better than no change), and oxynitrides, the interface's own dipole and the other properties are unchecked.", "properties": {"barrier for holes": {"bar": "missed, with an error in a change of 0.63 eV, where 0.5 was allowed and predicting no change gives 1.03", "least_change_taken_as_resolved": "0.65 eV"}}, "failed": {"barrier for electrons": "an error in a change of 1.63 eV, against a bar of 0.50 and 1.60 for predicting no change"}}, "known_limit": "Against 12 measured cases on GaN and SiC, ten of this method's conduction edges were within about 0.8 eV, as often high as low. MgO's was about 3 eV too low, and that of an oxide of Al and Ti 1.5 eV too high. So a change in the barrier for electrons between insulators was no better than predicting none.", "caveats": ["By our own rule, a cell is partly crystallised if its cations' strongest Bragg peak is over half a perfect crystal's. Glassy ones have 0.15 to 0.4 of it, and some lie between.", "The hybrid's gaps of these glasses can miss those of real films by about 2 eV either way. Silica's is 9.9 eV against a measured 8.9 (Afanas'ev and Stesmans, 2000), and MgO's barriers on GaN are 2.3 eV for holes and 0.1 for electrons, against a measured 1.2 and 2.8 (Supardan and colleagues, 2019)."], "quench_ps": 13.8, "partly_crystallised": false, "density_g_cm3": 2.217, "optical_permittivity_zz": 2.744, "gap_ev": {"r2scan": 4.563, "hse06": 5.528, "dielectric_dependent_pbe0": 7.337, "dielectric_dependent_pbe0_with_vibrations": 7.025}, "cations": {"B": {"anions_around": 2.893, "median_bond_angstrom": 1.42}, "Si": {"anions_around": 3.964, "median_bond_angstrom": 1.698}}, "largest_force_left_ev_angstrom": 0.026, "structure_from_learned_potential": {"lattice_angstrom": [[11.978, 0.0, 0.0], [0.0, 11.978, 0.0], [0.0, 0.0, 11.978]], "sites_fractional": [["B", 0.2627, 0.0764, 0.2371], ["O", 0.916, 0.3566, 0.7322], ["O", 0.9847, 0.8904, 0.902], ["Si", 0.8525, 0.8249, 0.226], ["N", 0.7657, 0.3603, 0.0675], ["N", 0.3814, 0.3398, 0.9231], ["N", 0.8163, 0.1977, 0.7954], ["O", 0.6367, 0.5776, 0.1894], ["B", 0.6014, 0.4985, 0.5426], ["B", 0.7319, 0.1793, 0.4594], ["N", 0.6049, 0.6597, 0.8538], ["O", 0.6975, 0.2589, 0.3845], ["O", 0.0397, 0.0884, 0.4692], ["N", 0.073, 0.7289, 0.7709], ["B", 0.7697, 0.2624, 0.111], ["N", 0.2131, 0.4613, 0.0213], ["O", 0.9908, 0.2486, 0.1938], ["B", 0.9136, 0.1495, 0.827], ["Si", 0.8482, 0.0552, 0.1912], ["O", 0.1914, 0.8685, 0.6577], ["N", 0.1833, 0.8132, 0.965], ["O", 0.3875, 0.2221, 0.5192], ["B", 0.1334, 0.4989, 0.5692], ["B", 0.9533, 0.4321, 0.6518], ["Si", 0.5404, 0.487, 0.2195], ["B", 0.2728, 0.3767, 0.9548], ["B", 0.717, 0.4199, 0.9799], ["B", 0.2433, 0.5459, 0.1062], ["N", 0.5635, 0.0129, 0.1795], ["O", 0.1901, 0.3532, 0.8744], ["B", 0.6434, 0.3553, 0.4084], ["O", 0.7936, 0.7059, 0.256], ["B", 0.1891, 0.927, 0.9552], ["O", 0.0035, 0.7883, 0.5534], ["Si", 0.9331, 0.1649, 0.4254], ["N", 0.6067, 0.7166, 0.3929], ["Si", 0.4733, 0.0803, 0.0894], ["O", 0.5091, 0.2048, 0.051], ["N", 0.4771, 0.4904, 0.5334], ["B", 0.7384, 0.1261, 0.7474], ["Si", 0.5084, 0.7646, 0.8306], ["O", 0.8887, 0.5181, 0.6139], ["Si", 0.5553, 0.9673, 0.6905], ["B", 0.895, 0.7269, 0.0267], ["Si", 0.4443, 0.4617, 0.3959], ["Si", 0.3231, 0.903, 0.3699], ["O", 0.7666, 0.5099, 0.9265], ["N", 0.5319, 0.491, 0.7326], ["O", 0.4926, 0.418, 0.1133], ["N", 0.2286, 0.5502, 0.2285], ["O", 0.4535, 0.0505, 0.6565], ["Si", 0.0537, 0.1445, 0.1295], ["B", 0.1488, 0.4535, 0.9165], ["N", 0.3604, 0.7736, 0.3016], ["N", 0.7963, 0.7144, 0.5181], ["N", 0.9674, 0.0378, 0.1259], ["N", 0.8316, 0.9482, 0.5092], ["Si", 0.7011, 0.9823, 0.5536], ["N", 0.0613, 0.4062, 0.6091], ["N", 0.5922, 0.8098, 0.2083], ["O", 0.9243, 0.7856, 0.1184], ["B", 0.5377, 0.6042, 0.7668], ["Si", 0.1759, 0.0983, 0.4566], ["O", 0.7179, 0.3658, 0.7327], ["O", 0.9852, 0.6809, 0.9708], ["N", 0.4149, 0.8024, 0.9349], ["N", 0.5289, 0.9056, 0.8157], ["Si", 0.8873, 0.816, 0.4857], ["N", 0.8633, 0.0772, 0.3359], ["Si", 0.3369, 0.6493, 0.2325], ["B", 0.035, 0.3056, 0.2804], ["Si", 0.5958, 0.3792, 0.7915], ["O", 0.9932, 0.9357, 0.7105], ["Si", 0.3799, 0.3048, 0.7792], ["Si", 0.0899, 0.3439, 0.4813], ["N", 0.4377, 0.5613, 0.2879], ["O", 0.6638, 0.0913, 0.4789], ["B", 0.4693, 0.0105, 0.2562], ["O", 0.3134, 0.1983, 0.7311], ["N", 0.2463, 0.0459, 0.5706], ["N", 0.6771, 0.056, 0.6969], ["O", 0.6617, 0.4044, 0.5117], ["O", 0.1804, 0.1321, 0.182], ["N", 0.6078, 0.8872, 0.5894], ["N", 0.9879, 0.2938, 0.392], ["N", 0.5645, 0.4067, 0.335], ["Si", 0.6612, 0.6936, 0.2581], ["N", 0.6112, 0.3796, 0.9311], ["B", 0.0955, 0.1076, 0.9324], ["B", 0.6762, 0.6891, 0.4916], ["B", 0.3091, 0.282, 0.4571], ["Si", 0.5065, 0.8073, 0.3272], ["O", 0.2875, 0.8594, 0.4933], ["B", 0.8151, 0.3169, 0.7521], ["N", 0.184, 0.0321, 0.935], ["O", 0.4603, 0.6828, 0.7305], ["O", 0.514, 0.2757, 0.7593], ["B", 0.2454, 0.9246, 0.5755], ["Si", 0.7428, 0.6354, 0.8797], ["N", 0.3125, 0.6455, 0.0833], ["B", 0.9908, 0.9649, 0.818], ["O", 0.1767, 0.5783, 0.641], ["N", 0.237, 0.0202, 0.3448], ["N", 0.4616, 0.9434, 0.3559], ["B", 0.4448, 0.4647, 0.6459], ["O", 0.8339, 0.1908, 0.5178], ["N", 0.9115, 0.8646, 0.3503], ["O", 0.7909, 0.7181, 0.9786], ["B", 0.4563, 0.9165, 0.9148], ["Si", 0.1593, 0.615, 0.7717], ["O", 0.7684, 0.1619, 0.1479], ["N", 0.1941, 0.2425, 0.466], ["B", 0.644, 0.9202, 0.1871], ["O", 0.2677, 0.6436, 0.8522], ["O", 0.1305, 0.3636, 0.2622], ["Si", 0.5002, 0.333, 0.0081], ["N", 0.3303, 0.3773, 0.3839], ["O", 0.0922, 0.5233, 0.848], ["O", 0.3544, 0.406, 0.686], ["Si", 0.7935, 0.6155, 0.6246], ["O", 0.8022, 0.6517, 0.7564], ["Si", 0.0645, 0.8253, 0.6671], ["Si", 0.0555, 0.7732, 0.9049], ["N", 0.6591, 0.5974, 0.5726], ["Si", 0.352, 0.1297, 0.6185], ["O", 0.4442, 0.0101, 0.9764], ["B", 0.8678, 0.9712, 0.3937], ["N", 0.1476, 0.4768, 0.4515], ["N", 0.9983, 0.0856, 0.8509], ["N", 0.7641, 0.9338, 0.1868], ["O", 0.0783, 0.1941, 0.0015], ["Si", 0.213, 0.4491, 0.3275], ["N", 0.3772, 0.0701, 0.1986], ["Si", 0.3006, 0.7227, 0.963]]}, "structure_after_r2scan": {"lattice_angstrom": [[12.101, 0.192, -0.651], [0.192, 11.964, 0.119], [-0.651, 0.119, 11.717]], "sites_fractional": [["B", 0.258, 0.0766, 0.2246], ["O", 0.9192, 0.3367, 0.7347], ["O", 0.9784, 0.9018, 0.8697], ["Si", 0.8418, 0.818, 0.2102], ["N", 0.7474, 0.3759, 0.1167], ["N", 0.3764, 0.3525, 0.908], ["N", 0.8365, 0.2186, 0.8682], ["O", 0.6218, 0.5735, 0.1884], ["B", 0.5989, 0.493, 0.5472], ["B", 0.7606, 0.1908, 0.4839], ["N", 0.609, 0.658, 0.8586], ["O", 0.7159, 0.2651, 0.4007], ["O", 0.0552, 0.0749, 0.4492], ["N", 0.0686, 0.7348, 0.7585], ["B", 0.7505, 0.2683, 0.1299], ["N", 0.2119, 0.4565, 0.0168], ["O", 0.9806, 0.2528, 0.1658], ["B", 0.9463, 0.168, 0.8847], ["Si", 0.8325, 0.0508, 0.1719], ["O", 0.2038, 0.857, 0.6435], ["N", 0.1877, 0.8218, 0.9514], ["O", 0.3946, 0.2162, 0.5153], ["B", 0.1164, 0.4873, 0.5635], ["B", 0.9525, 0.4098, 0.6532], ["Si", 0.5328, 0.4832, 0.2206], ["B", 0.2697, 0.3796, 0.9423], ["B", 0.7098, 0.4235, 0.0079], ["B", 0.2366, 0.545, 0.1003], ["N", 0.5569, 0.017, 0.1819], ["O", 0.1772, 0.3507, 0.8664], ["B", 0.6432, 0.3496, 0.4212], ["O", 0.7852, 0.6987, 0.2297], ["B", 0.1976, 0.9348, 0.9476], ["O", 0.0087, 0.7839, 0.5363], ["Si", 0.9435, 0.1532, 0.4074], ["N", 0.614, 0.7158, 0.3816], ["Si", 0.4602, 0.0842, 0.0844], ["O", 0.4959, 0.2062, 0.0452], ["N", 0.4761, 0.4923, 0.5274], ["B", 0.7448, 0.1488, 0.8584], ["Si", 0.5087, 0.7637, 0.8361], ["O", 0.8917, 0.5062, 0.6212], ["Si", 0.5884, 0.9983, 0.7523], ["B", 0.9094, 0.7335, 0.0249], ["Si", 0.4383, 0.4535, 0.3902], ["Si", 0.3328, 0.9007, 0.3661], ["O", 0.7662, 0.5039, 0.952], ["N", 0.5357, 0.4947, 0.7305], ["O", 0.4802, 0.4182, 0.1097], ["N", 0.2181, 0.5555, 0.2237], ["O", 0.481, 0.0596, 0.6728], ["Si", 0.0343, 0.1417, 0.1132], ["B", 0.1372, 0.4497, 0.911], ["N", 0.3621, 0.7752, 0.2919], ["N", 0.7981, 0.7074, 0.5259], ["N", 0.9442, 0.0427, 0.1027], ["N", 0.8272, 0.9418, 0.4998], ["Si", 0.7283, 0.9929, 0.5742], ["N", 0.0529, 0.3895, 0.5991], ["N", 0.5831, 0.8119, 0.1934], ["O", 0.9336, 0.7869, 0.1245], ["B", 0.5382, 0.6066, 0.7661], ["Si", 0.1884, 0.0922, 0.4487], ["O", 0.7251, 0.3641, 0.7551], ["O", 0.9983, 0.7005, 0.9684], ["N", 0.4126, 0.7934, 0.9326], ["N", 0.5307, 0.9025, 0.8379], ["Si", 0.8805, 0.8064, 0.4816], ["N", 0.8592, 0.069, 0.3215], ["Si", 0.3292, 0.6487, 0.2289], ["B", 0.0265, 0.3063, 0.2596], ["Si", 0.6025, 0.3797, 0.7987], ["O", 0.0137, 0.9471, 0.6799], ["Si", 0.383, 0.3132, 0.7665], ["Si", 0.0872, 0.3324, 0.4722], ["N", 0.4324, 0.5562, 0.2838], ["O", 0.6922, 0.1204, 0.5344], ["B", 0.4678, 0.0125, 0.255], ["O", 0.321, 0.203, 0.7205], ["N", 0.2682, 0.0368, 0.5689], ["N", 0.6597, 0.0908, 0.8381], ["O", 0.6551, 0.3925, 0.5298], ["O", 0.1656, 0.1285, 0.1635], ["N", 0.671, 0.9276, 0.67], ["N", 0.9877, 0.2827, 0.3695], ["N", 0.558, 0.3963, 0.3389], ["Si", 0.6565, 0.6917, 0.2448], ["N", 0.6097, 0.3803, 0.9434], ["B", 0.0961, 0.1052, 0.9044], ["B", 0.6816, 0.6778, 0.4865], ["B", 0.3091, 0.2787, 0.4533], ["Si", 0.5079, 0.8065, 0.3133], ["O", 0.3086, 0.8531, 0.4913], ["B", 0.8257, 0.3129, 0.7836], ["N", 0.1898, 0.0426, 0.9382], ["O", 0.4577, 0.6888, 0.726], ["O", 0.5154, 0.284, 0.7594], ["B", 0.264, 0.9151, 0.572], ["Si", 0.7466, 0.6264, 0.8892], ["N", 0.3031, 0.6429, 0.0789], ["B", 0.9919, 0.9792, 0.7843], ["O", 0.1535, 0.5703, 0.6363], ["N", 0.2441, 0.0189, 0.335], ["N", 0.4689, 0.9397, 0.3547], ["B", 0.4449, 0.4699, 0.6383], ["O", 0.8729, 0.1796, 0.516], ["N", 0.8897, 0.8552, 0.3441], ["O", 0.8036, 0.716, 0.9782], ["B", 0.4525, 0.9095, 0.9226], ["Si", 0.1442, 0.6125, 0.7659], ["O", 0.7472, 0.1608, 0.1339], ["N", 0.1979, 0.2367, 0.459], ["B", 0.6337, 0.9207, 0.175], ["O", 0.2601, 0.6374, 0.8467], ["O", 0.1136, 0.3718, 0.2457], ["Si", 0.4952, 0.3368, 0.0043], ["N", 0.3215, 0.3765, 0.3798], ["O", 0.0769, 0.5264, 0.8416], ["O", 0.3537, 0.4155, 0.6692], ["Si", 0.7979, 0.6028, 0.6329], ["O", 0.8034, 0.6296, 0.7685], ["Si", 0.0756, 0.8295, 0.6504], ["Si", 0.0542, 0.7875, 0.8896], ["N", 0.664, 0.5888, 0.5671], ["Si", 0.3699, 0.1263, 0.621], ["O", 0.425, 0.0033, 0.9776], ["B", 0.8562, 0.9645, 0.3833], ["N", 0.1347, 0.4673, 0.4454], ["N", 0.0017, 0.0935, 0.8187], ["N", 0.7515, 0.9297, 0.1612], ["O", 0.0422, 0.1923, 0.9714], ["Si", 0.1985, 0.451, 0.3222], ["N", 0.3702, 0.0751, 0.1917], ["Si", 0.2985, 0.7206, 0.9546]]}, "run_times": ["r²SCAN and HSE06 on the channel's crystal in our DFT code (8 atoms): 8 s on 16 vCPUs (Intel Xeon).", "melt, quench and vibrations of the glass with PET-MAD, 6 runs (134 atoms): 2,692 to 3,942 s each on 4 vCPUs (AMD EPYC).", "r²SCAN relaxation of the glass in our DFT code, 6 runs (134 atoms): 124 to 502 s each on 16 vCPUs (AMD EPYC, Intel Xeon).", "levels of the glass in our DFT code, once with HSE06 and twice with dielectric-dependent PBE0, 6 runs (134 atoms): 276 to 557 s each on 16 vCPUs (AMD EPYC, Intel Xeon).", "melt and quench of the insulator on the channel with PET-MAD, 10 runs (307 atoms): 1,153 to 1,946 s each on 16 vCPUs (AMD EPYC, Intel Xeon).", "r²SCAN relaxation of the stack in our DFT code, 10 runs (403 atoms): 193 to 441 s each on 16 vCPUs (AMD EPYC, Intel Xeon)."]}